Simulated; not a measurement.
{"formula": "YAg3Sc2S6", "space_group": "C2/m", "property": "phonon spectrum", "method": {"name": "harmonic phonons by finite displacements in r²SCAN", "program": "Our DFT code for the forces and phonopy 4.13 for the interpolation, with our own scripts for the force constants and sums", "known_error": "In our tests of r²SCAN, 11 of 136 crystals with a measured structure had an imaginary mode, and in 7 crystals whose lowest mode was at 20i to 73i cm⁻¹, VASP's lay within 9 cm⁻¹ of it."}, "notes": ["The force constants are from frozen waves at 6 distinct wavevectors, on a superlattice that is at least 7 Å across.", "The LO–TO splitting is from Born charges and ε∞ found by perturbation theory in our DFT code with r²SCAN.", "The optical frequencies at Γ are without the shift of the longitudinal modes.", "The zone's boundary is listed only where a wave doubles the cell.", "The dispersion's lines are in the reciprocal axes of the conventional cell, and run from Γ up to the wave that doubles the primitive cell. A point with * is interpolated, which is least sure for the lowest branches, and can make a real mode imaginary. At ζ = 0 the longitudinal modes have their shift for that direction. On a superlattice under 10 Å across, a low mode with * can be off by half or more, as one was in our test of HfVGe.", "A negative frequency is an imaginary one.", "Wavevectors q are in the reciprocal axes of the conventional cell.", "The remaining notes are on the crystal's structure and ground state.", "r²SCAN puts Cu's and Ag's filled d levels too high, so such a compound's gap is typically 0.6 to 1.1 eV too narrow, and can close."], "caution": "Some of these results are doubtful; see the notes after them.", "values": {"has_imaginary_modes": true, "most_imaginary_frequency_cm-1": -28, "most_imaginary_at": "Γ", "highest_frequency_cm-1": 382, "optical_frequencies_at_gamma_cm-1": [-28, -25, -14, 36, 37, 42, 70, 70, 91, 109, 110, 141, 163, 176, 178, 188, 191, 204, 205, 217, 220, 232, 234, 243, 245, 280, 289, 296, 309, 311, 332, 343, 346], "highest_longitudinal_frequency_at_gamma_cm-1": 382, "frequencies_at_zone_boundary_cm-1": {"q = (1/2, 1/2, 0)": [-27, -24, 17, 23, 37, 39, 72, 87, 89, 97, 113, 114, 122, 146, 158, 172, 198, 202, 204, 209, 215, 222, 234, 237, 242, 246, 249, 264, 270, 271, 288, 304, 308, 309, 331, 343], "q = (1/2, 1/2, 1/2)": [-26, -24, 18, 22, 37, 38, 73, 83, 94, 99, 112, 113, 122, 142, 159, 173, 194, 197, 205, 214, 217, 224, 231, 233, 246, 252, 256, 256, 267, 275, 295, 300, 305, 308, 332, 342], "q = (1, 0, 0)": [-23, -21, -16, 31, 34, 40, 57, 60, 63, 78, 95, 100, 109, 116, 118, 134, 151, 175, 187, 201, 205, 205, 221, 232, 234, 236, 237, 260, 289, 291, 295, 314, 324, 332, 353, 360], "q = (0, 0, 1/2)": [-19, -14, -12, 25, 35, 38, 39, 43, 55, 70, 77, 96, 98, 112, 114, 152, 175, 189, 191, 193, 205, 205, 225, 232, 233, 234, 253, 273, 287, 298, 302, 314, 321, 344, 346, 347], "q = (1, 0, 1/2)": [-19, -12, -6, 25, 26, 31, 37, 42, 83, 90, 92, 98, 105, 113, 126, 141, 167, 175, 188, 193, 204, 206, 215, 218, 232, 233, 238, 244, 271, 278, 304, 315, 327, 330, 354, 370]}, "dispersion_cm-1": {"(ζ, 0, 0)": {"ζ = 0": [-28, -25, -14, 0, 0, 0, 36, 37, 41, 70, 70, 91, 109, 110, 141, 165, 176, 184, 187, 191, 204, 205, 220, 232, 234, 237, 245, 249, 280, 293, 301, 309, 321, 332, 343, 382], "ζ = 1/2*": [-24, -22, -15, 26, 29, 35, 38, 39, 68, 73, 81, 90, 100, 114, 126, 153, 175, 176, 187, 197, 205, 205, 221, 232, 234, 236, 240, 253, 283, 296, 302, 309, 321, 331, 347, 374], "ζ = 1": [-23, -21, -16, 31, 34, 40, 57, 60, 63, 78, 95, 100, 109, 116, 118, 134, 151, 175, 187, 201, 205, 205, 221, 232, 234, 236, 237, 260, 289, 291, 295, 314, 324, 332, 353, 360]}, "(0, ζ, 0)": {"ζ = 0": [-28, -19, 0, 0, 0, 13, 36, 37, 41, 70, 70, 91, 109, 110, 141, 163, 178, 187, 188, 191, 205, 217, 217, 220, 232, 243, 245, 280, 289, 296, 309, 311, 332, 335, 343, 346], "ζ = 1/2*": [-27, -24, 17, 23, 38, 38, 75, 88, 90, 97, 112, 113, 123, 137, 168, 168, 197, 202, 206, 208, 214, 227, 233, 236, 240, 248, 252, 261, 263, 279, 292, 299, 307, 310, 332, 342], "ζ = 1": [-23, -21, -16, 31, 34, 40, 57, 60, 63, 78, 95, 100, 109, 116, 118, 134, 151, 175, 187, 201, 205, 205, 221, 232, 234, 236, 237, 260, 289, 291, 295, 314, 324, 332, 353, 360]}, "(0, 0, ζ)": {"ζ = 0": [-25, -16, -14, 0, 0, 0, 36, 41, 42, 70, 70, 91, 109, 110, 141, 164, 176, 187, 188, 191, 204, 205, 220, 232, 234, 237, 245, 280, 286, 289, 306, 309, 332, 343, 344, 347], "ζ = 1/4*": [-21, -14, -14, 15, 30, 33, 36, 42, 49, 57, 84, 85, 105, 111, 132, 157, 175, 188, 189, 193, 204, 205, 222, 232, 234, 235, 249, 276, 287, 293, 304, 311, 327, 344, 346, 347], "ζ = 1/2": [-19, -14, -12, 25, 35, 38, 39, 43, 55, 70, 77, 96, 98, 112, 114, 152, 175, 189, 191, 193, 205, 205, 225, 232, 233, 234, 253, 273, 287, 298, 302, 314, 321, 344, 346, 347]}}, "density_of_states": {"bin_width_cm-1": 20, "percent_of_modes": [2, 8, 2, 4, 7, 6, 3, 3, 4, 7, 8, 9, 7, 5, 5, 5, 4, 4, 0], "percent_imaginary": 6.1}, "mean_frequency_cm-1": null, "zero_point_energy_meV_per_atom": null, "vibrational_entropy_J_per_K_mol_atoms": null, "isochoric_heat_capacity_J_per_K_mol_atoms": null}, "structure": {"cell": {"a": 15.449, "b": 3.847, "c": 9.164, "beta": 107.83}, "sites": [["Ag", "2a", 0, 0, 0], ["Ag", "4i", 0.3257, 0, 0.5852], ["Y", "2c", 0, 0, 0.5], ["Sc", "4i", 0.3317, 0, 0.1579], ["S", "4i", 0.1603, 0, 0.0236], ["S", "4i", 0.1827, 0, 0.652], ["S", "4i", 0.4934, 0, 0.7072]], "relaxed_in": "r²SCAN", "starting_structure": "a calculated one from the Alexandria database"}, "ground_state": {"method": "r²SCAN", "program": "our DFT code", "energy_above_hull_meV_per_atom": 31, "magnetic_order": "none"}, "notes_on_the_results": {"notes": ["There are imaginary modes at 6 of the 6 wavevectors that were calculated. The lowest calculated mode is 28i cm⁻¹ at Γ. It has 75% of its kinetic energy on Ag and 14% on S, and moves the atoms mostly along c. Ag moves furthest. So the crystal would distort at 0 K, unless zero-point motion prevents it. Heat can make such a structure stable, which harmonic phonons can't show.", "The sums over the modes don't count as values, since they need every mode to be real. With every imaginary mode, which is 6.1% of all, taken as a real one of the same size, the sums over the zone give a mean frequency of 176 cm⁻¹, a zero-point energy of 32.8 meV per atom, and at 298 K an entropy of 37.1 and a heat capacity of 23.1 J/(K·mol of atoms)."]}, "run_times": {"this_property": ["Our DFT code, r²SCAN single point, 106 runs: from 11 s (12 atoms, 112 k-points) to 30 s (24 atoms, 56 k-points) on 16 vCPUs (AMD EPYC), summing to 36 min.", "Our DFT code, r²SCAN DFPT permittivity and Born charges with their ground state (12 atoms, 60 k-points, further k-points of its own for the field's response): 31 s on 16 vCPUs (AMD EPYC).", "phonopy, phonon spectrum and thermal properties from given force constants (12 atoms): 5 s on 4 vCPUs (AMD EPYC).", "phonopy, phonon density of states from given force constants (12 atoms): 3 s on 4 vCPUs (AMD EPYC).", "phonopy, phonon dispersion from given force constants (12 atoms): 1 s on 4 vCPUs (AMD EPYC).", "Together these used 9.6 vCPU-hours."]}}